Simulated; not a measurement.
{"reaction": "SiMe3(OMe) + NH3 → SiMe3(NH2) + MeOH", "what": "Exchange of OMe in methoxytrimethylsilane with NH3, in the gas", "ligands": {"Me": "methyl", "OMe": "methoxo", "NH2": "amido"}, "about": "Each species is calculated as one uncharged molecule in vacuum, in its lowest form found, whatever its form in a real solid, liquid or vapour. Molecules are chosen to fill series, and some have never been made.", "series": ["Exchange of X in SiMe3X with NH3, in the gas", "Exchange of OMe in SiMe3(OMe) with a co-reactant, in the gas"], "method": {"program": "The DFT code, in Gaussian basis sets, with all electrons and scalar relativity (X2C).", "structures": "Shapes, conformers and spins were searched with the learned potential OrbMol-v2. The lowest few of each spin were then relaxed in PBE0-D3(BJ), which also gave the harmonic vibrations. That used x2c-TZVPPall on C and H, and the energies' basis on other atoms.", "energies": "Single points on those structures, each with a search for lower electronic states, in x2c-TZVPPall (quadruple zeta from K on) with added diffuse functions, and with no counterpoise correction. Open shells are unrestricted, and so is a singlet where that lowers it. Each species has the spin that is lowest in ωB97M-V, which is the main method. ωB97M(2) is a double hybrid.", "CCSD(T)": "On restricted Hartree–Fock orbitals, in x2c-TZVPPall, plus MP2's change on going to x2c-QZVPPall with added diffuse functions. Hf to Hg instead have cc-pwCVTZ-PP and cc-pwCVQZ-PP, with core potentials. The valence is correlated, with any shells just under it, and the rest is frozen. It isn't extrapolated to a complete basis.", "thermal_terms": "An ideal gas at 1 bar, of rigid rotors with PBE0-D3(BJ)'s unscaled harmonic vibrations. The entropy of modes under about 100 cm⁻¹ is damped by Grimme's formula. Only one conformer counts, so entropies and free energies of floppy molecules are rough. All the methods share these terms, and the spin–orbit shift.", "charges_and_bond_orders": "Intrinsic charges and spin populations come from the DFT code's own form of intrinsic atomic orbitals, and bond orders are Wiberg–Mayer indices in similar orbitals.", "spin_orbit_coupling": "Only degenerate radicals' first-order lowering is counted, from their PBE0 orbitals, or for a free atom from the DFT code's built-in PBE atom."}, "check_against_measurements": "This reaction counts as unchecked, as the check had too few cases like it. On 30 measured exchange enthalpies (nearly all the mean, per ligand, of replacing all of a centre's halides, methyls or hydrides with HF or water), ωB97M-V is off by a mean of 5 kJ/mol (11%), and passes the marks that were set beforehand.", "check_of_the_search": "Of 139 random reactions that were searched again, with 2.5 times the effort and other random starts, 0 of 263 species and 2 of 32 saddles came out over 4 kJ/mol lower. The largest fall in a barrier was 41 kJ/mol (13%). The reaction enthalpies moved by a mean of 0.1 kJ/mol (0.04%). That leaves out 1 whose repeat hadn't ended.", "products_less_reactants": {"enthalpy_at_298_K_kJ_per_mol": {"ωB97M-V": 50.4, "PBE0-D3(BJ)": 47.1, "r²SCAN-D4": 52.0, "ωB97M(2)": 50.6, "CCSD(T)": 51.5}, "agreement": "The 5 values agree on its sign. They span 5 kJ/mol, or 10% of ωB97M-V's.", "its_parts_kJ_per_mol": {"ωB97M-V electronic energy": 51.2, "spin–orbit shift": 0.0, "PBE0-D3(BJ) zero-point energy": 1.1, "heating to 298 K": -1.9}, "PBE0-D3(BJ)_entropy_at_298_K_J_per_mol_K": 17, "ωB97M-V_Gibbs_energy_at_1_bar_kJ_per_mol": {"298 K": 45, "500 K": 40, "700 K": 35}, "D3(BJ)_dispersion's_part_of_PBE0's_value_kJ_per_mol": 2.2}, "barrier": {"path": "One step, in the reactant's spin, in which one molecule of the co-reactant binds to the centre, and passes a hydrogen to the leaving ligand's donor atom. No other mechanism was searched, and one may be faster. Any complex of the two reactants isn't calculated here. Where a Lewis acid meets a base such as NH3 or H2O, the barrier from their complex can be higher by 100 kJ/mol or more.", "search": "It's the lowest found in 16 tries with the learned potential OrbMol-v2, refined in PBE0-D3(BJ). Only the potential's own saddle, which lies close by, was followed downhill to both sides.", "check_against_measurements": "This kind of step is unchecked, as the check had no such case. A check on 9 measured activation energies (of β-hydride elimination from alkyls of B, Al and Ga, and of the decay of SiH4, Si2H6 and GeH4) missed its marks, as only 5 gave a saddle in PBE0. With ωB97M-V added for such saddles, 9 of the same cases give one, and ωB97M-V is off by a mean of 10 kJ/mol (6.3%), and most on Si2H6, whose saddle lies under its products. Its changes between like molecules are 83% off, and too few are clear for a verdict.", "from_the_separate_reactants_to_the_saddle_without_tunnelling": {"enthalpy_at_298_K_kJ_per_mol": {"ωB97M-V": 142.5, "PBE0-D3(BJ)": 132.0, "r²SCAN-D4": 132.9, "ωB97M(2)": 146.1, "CCSD(T)": 147.9}, "agreement": "The 5 values agree on its sign. They span 16 kJ/mol, or 11% of ωB97M-V's.", "its_parts_kJ_per_mol": {"ωB97M-V electronic energy": 148.4, "spin–orbit shift": 0.0, "PBE0-D3(BJ) zero-point energy": -0.3, "heating to 298 K": -5.6}, "PBE0-D3(BJ)_entropy_at_298_K_J_per_mol_K": -157, "ωB97M-V_Gibbs_energy_at_1_bar_kJ_per_mol": {"298 K": 189, "500 K": 221, "700 K": 253}, "D3(BJ)_dispersion's_part_of_PBE0's_value_kJ_per_mol": -11.3}, "saddle_in_PBE0-D3(BJ)": {"imaginary_wavenumber_cm⁻¹": 654, "breaking": [{"bond": "N–H", "length_Å": 1.163, "order": 0.54}, {"bond": "Si–O", "length_Å": 2.147, "order": 0.27}], "forming": [{"bond": "O–H", "length_Å": 1.314, "order": 0.31}, {"bond": "Si–N", "length_Å": 1.893, "order": 0.6}], "moving_hydrogen's_intrinsic_charge_e": 0.35, "centre's_intrinsic_charge_e": 1.31, "atoms_Å": "Si 0.000 0.000 0.000; C 0.874 -0.606 -1.543; H 1.655 -1.330 -1.311; H 1.313 0.226 -2.096; H 0.164 -1.107 -2.208; C 0.913 0.230 1.616; H 1.649 -0.560 1.766; H 0.208 0.164 2.449; H 1.401 1.205 1.664; C -0.398 1.809 -0.473; H -0.966 2.328 0.307; H -0.971 1.884 -1.403; H 0.527 2.375 -0.622; C 0.567 -3.171 0.334; O -0.191 -2.048 0.616; H 0.527 -3.463 -0.727; H 0.230 -4.033 0.925; H 1.625 -3.007 0.583; N -1.810 -0.547 0.096; H -1.394 -1.610 0.316; H -2.315 -0.417 -0.770; H -2.342 -0.127 0.846"}}, "rates": {"method": "Transition-state theory for this one path, with no tunnelling or recrossing, for a free precursor molecule in 100 Pa of the co-reactant. It's capped where the step or its reverse would outrun the collisions of hard spheres 5 Å across. Where the two bind by over about 90 kJ/mol, most of the precursor can be held as their complex, and reacts more slowly than this. It's the forward rate alone, in the high-pressure limit, so a small molecule at a reactor's pressure can be far slower, and a surface far faster. The rates aren't checked against measurements, and an error of 10 kJ/mol changes one 8-fold at 300 °C. The methods share their entropies, whose error can be tenfold too, and isn't in the spread.", "200 °C": {"log10_of_the_rate_per_s": {"ωB97M-V": -14.0, "PBE0-D3(BJ)": -12.8, "r²SCAN-D4": -12.9, "ωB97M(2)": -14.4, "CCSD(T)": -14.6}, "spread_across_methods_in_powers_of_ten": 1.8, "in_ωB97M-V": {"set_by": "the saddle", "ΔH_kJ_per_mol": 143, "log10_of_the_prefactor_of_exp(−ΔH/RT)_per_s": 1.8}}, "300 °C": {"log10_of_the_rate_per_s": {"ωB97M-V": -11.2, "PBE0-D3(BJ)": -10.2, "r²SCAN-D4": -10.3, "ωB97M(2)": -11.5, "CCSD(T)": -11.6}, "spread_across_methods_in_powers_of_ten": 1.5, "in_ωB97M-V": {"set_by": "the saddle", "ΔH_kJ_per_mol": 143, "log10_of_the_prefactor_of_exp(−ΔH/RT)_per_s": 1.9}}, "400 °C": {"log10_of_the_rate_per_s": {"ωB97M-V": -9.1, "PBE0-D3(BJ)": -8.3, "r²SCAN-D4": -8.4, "ωB97M(2)": -9.4, "CCSD(T)": -9.6}, "spread_across_methods_in_powers_of_ten": 1.2, "in_ωB97M-V": {"set_by": "the saddle", "ΔH_kJ_per_mol": 144, "log10_of_the_prefactor_of_exp(−ΔH/RT)_per_s": 2.0}}}, "species": [{"species": "SiMe3(OMe)", "name": "methoxytrimethylsilane", "formula": "C4H12OSi", "spin": "singlet", "starts_relaxed": {"by the learned potential": 24, "by DFT, until clearly higher": 1}, "in_PBE0-D3(BJ)": {"bonds_to_the_centre": [{"ligand": "Me", "count": 2, "distances_Å": {"Si–C": 1.871}, "bond_order": 0.85, "relaxed_force_constant_N_per_m": 284, "ligand's_intrinsic_charge_e": -0.32}, {"ligand": "Me", "count": 1, "distances_Å": {"Si–C": 1.861}, "bond_order": 0.89, "relaxed_force_constant_N_per_m": 298, "ligand's_intrinsic_charge_e": -0.3}, {"ligand": "OMe", "count": 1, "distances_Å": {"Si–O": 1.656}, "bond_order": 0.77, "relaxed_force_constant_N_per_m": 433, "ligand's_intrinsic_charge_e": -0.47}], "angles_degrees": {"C–Si–C": [109, 111], "C–Si–O": [105, 110]}, "centre's_charge_e": {"intrinsic": 1.39, "Bader": 2.96}, "dipole_moment_D": 1.01, "highest_filled_level_eV": -7.61, "orbital_gap_eV": 7.37, "zero_point_energy_kJ_per_mol": 401.6, "entropy_at_298_K_J_per_mol_K": 405, "strongest_harmonic_infrared_bands_[cm⁻¹,km/mol]": [[860, 217], [887, 164], [1150, 191], [1214, 81], [1273, 102]], "atoms_Å": "Si 0.000 0.000 0.000; C 1.612 0.028 -0.948; H 2.396 -0.507 -0.406; H 1.951 1.056 -1.100; H 1.510 -0.431 -1.934; C 0.201 0.757 1.688; H 0.955 0.220 2.266; H -0.738 0.722 2.243; H 0.512 1.802 1.614; C -1.314 0.892 -0.988; H -2.275 0.872 -0.471; H -1.452 0.443 -1.975; H -1.037 1.938 -1.142; C -0.726 -2.484 -0.745; O -0.466 -1.564 0.281; H -1.550 -2.156 -1.389; H -1.007 -3.437 -0.294; H 0.155 -2.653 -1.375"}}, {"species": "NH3", "name": "ammonia", "formula": "H3N", "smiles": "N", "spin": "singlet"}, {"species": "SiMe3(NH2)", "name": "aminotrimethylsilane", "formula": "C3H11NSi", "spin": "singlet", "starts_relaxed": {"by the learned potential": 24, "by DFT, until clearly higher": 1}, "in_PBE0-D3(BJ)": {"bonds_to_the_centre": [{"ligand": "Me", "count": 3, "distances_Å": {"Si–C": 1.869}, "bond_order": 0.88, "relaxed_force_constant_N_per_m": 289, "ligand's_intrinsic_charge_e": -0.3}, {"ligand": "NH2", "count": 1, "distances_Å": {"Si–N": 1.732}, "bond_order": 0.88, "relaxed_force_constant_N_per_m": 368, "ligand's_intrinsic_charge_e": -0.38}], "angles_degrees": {"C–Si–C": [109, 112], "C–Si–N": [107, 114]}, "centre's_charge_e": {"intrinsic": 1.31, "Bader": 2.94}, "dipole_moment_D": 0.71, "highest_filled_level_eV": -6.98, "orbital_gap_eV": 6.68, "zero_point_energy_kJ_per_mol": 358.1, "entropy_at_298_K_J_per_mol_K": 376, "strongest_harmonic_infrared_bands_[cm⁻¹,km/mol]": [[397, 173], [853, 102], [903, 303], [1272, 97], [3123, 52]], "atoms_Å": "Si 0.000 0.000 0.000; C 1.824 -0.178 -0.367; H 2.360 -0.577 0.496; H 2.266 0.786 -0.629; H 1.992 -0.854 -1.210; C -0.301 1.080 1.496; H 0.221 0.689 2.372; H -1.366 1.134 1.735; H 0.047 2.100 1.318; C -0.840 0.781 -1.486; H -1.915 0.887 -1.319; H -0.703 0.169 -2.381; H -0.436 1.774 -1.696; N -0.593 -1.580 0.391; H -1.517 -1.683 0.777; H -0.386 -2.355 -0.218"}}, {"species": "MeOH", "name": "methanol", "formula": "CH4O", "smiles": "CO", "spin": "singlet"}], "run_times": ["search over shapes, conformers and spins, with the learned potential OrbMol-v2, 4 runs (4 to 18 atoms): 11 to 85 s each on 4 vCPUs (AMD EPYC).", "PBE0-D3(BJ) relaxations and vibrations, in the DFT code (18 atoms): 28 s on 8 vCPUs (AMD EPYC).", "single points in four functionals, with PBE0's charges and bond orders, in the DFT code, 2 runs (18 to 22 atoms): 45 to 53 s each on 8 vCPUs (AMD EPYC).", "PBE0-D3(BJ) relaxations and vibrations, in the DFT code, 3 runs (4 to 16 atoms): 7 to 36 s each on 4 vCPUs (AMD EPYC).", "single points in four functionals, with PBE0's charges and bond orders, in the DFT code, 3 runs (4 to 16 atoms): 15 to 86 s each on 4 vCPUs (AMD EPYC).", "CCSD(T) in a triple-zeta basis, and MP2 in a quadruple-zeta one, in the DFT code, 3 runs (16 to 22 atoms): 33 to 241 s each on 16 vCPUs (AMD EPYC).", "CCSD(T) in a triple-zeta basis, and MP2 in a quadruple-zeta one, in the DFT code, 2 runs (4 to 6 atoms): 3 to 5 s each on 4 vCPUs (AMD EPYC).", "search for the saddle point, with the learned potential OrbMol-v2 (22 atoms): 315 s on 4 vCPUs (AMD EPYC).", "PBE0-D3(BJ) saddle search and vibrations, in the DFT code (22 atoms): 48 s on 8 vCPUs (AMD EPYC)."]}